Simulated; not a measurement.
{"formula": "Mg2SeS", "space_group": "R-3m", "property": "band gap", "method": {"name": "HSE06, without phonons or spin–orbit coupling, but for the values that name the coupling", "program": "dft", "known_error": "In our tests on 150 semiconductors to which it gave 1 to 4 eV, HSE06 missed the measured gap by 0.3 eV on average, and was up to about 1 eV too narrow in ionic ones."}, "notes": ["The change that spin–orbit coupling makes to the gap is from HSE06 made self-consistent with it.", "In our tests on 16 gaps under 4 eV, HSE06 with the coupling was 0.2 eV narrower than measured on average, and it can be 1 eV narrower in an ionic crystal.", "Coordinates of k are in the reciprocal axes of the conventional cell."], "structure": {"cell": {"a": 3.775, "c": 18.5}, "sites": [["Mg", "6c", 0, 0, 0.2468], ["Se", "3a", 0, 0, 0], ["S", "3b", 0, 0, 0.5]], "relaxed_in": "r²SCAN", "starting_structure": "a calculated one from the Alexandria database"}, "values": {"band_gap_eV": 2.89, "gap_type": "indirect", "valence_top_at": "Γ", "conduction_bottom_at": "zone-boundary point k = (0, 0.5, 1)", "least_direct_gap_eV": 3.71, "least_direct_gap_at": "zone-boundary point k = (0, 0.5, 1)", "band_gap_with_spin_orbit_eV": 2.75, "least_direct_gap_with_spin_orbit_eV": 3.6}, "ground_state": {"method": "r²SCAN", "program": "dft", "energy_above_hull_meV_per_atom": 19, "band_gap_eV": 2.65, "magnetic_order": "none"}, "run_times": {"this_property": ["HSE06 single point (4 atoms, 108 k-points): 6 s on 16 vCPUs (AMD EPYC).", "r²SCAN+SOC single point with band energies (4 atoms, 108 k-points, with a search for the band edges): 15 s on 4 vCPUs (AMD EPYC).", "HSE06+SOC single point (4 atoms, 108 k-points): 18 s on 16 vCPUs (AMD EPYC).", "Together these used 7.4 vCPU-minutes."]}}